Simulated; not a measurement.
{"formula": "LaAu2In3", "space_group": "C2/m", "property": "orbital make-up of the electronic states", "method": {"name": "r²SCAN, with Löwdin's projections of the states", "program": "our DFT code", "known_error": "In our tests on 61 crystals, our DFT code and VASP agreed within 0.05 eV on a centre and 1 point on a share nine times in ten, but another choice of orbitals often changes a share by 10 to 60% of itself, and typically moves a centre by 0.1 eV, or by 0.3 for an early metal's d and 0.7 for a metal's p."}, "notes": ["Our DFT code projects the states on free atoms' orbitals, made orthogonal by Löwdin's method, and our own script averages over energy, so counts and shares are approximate.", "A shell's centre is the mean energy of the middle 80% of its filled states, over all its element's atoms, and its marks are the means around their 10% and 90% points. Its count includes its share of the bonds, so a formally empty shell has one too.", "Energies are from the Fermi level, and states are counted down to −12 eV, or −17 for La 5d, In 5s and In 5p. A shell may have gaps between its marks, so its centre is a mean and needn't be a level. Weight in a distant band can pull a mark far out, and the centre too.", "Densities of states are of both spins, and are converged to about 5%, except beside narrow peaks and in dips. Those at the Fermi level are averaged over about 0.1 eV, so beside a steep edge they take in its tail.", "The rest of the states lies in shells that aren't named, such as most elements' outer s, or in no orbital, as between the atoms. Most metals' empty p shells aren't projected on, so their neighbours' counts and shares take in part of that weight.", "The d shell of La is wide enough to take in part of the neighbours' states, so its weight in the filled states and at the Fermi level can be too high.", "The f shell of La is empty in the free atom, so its count is mixed in from other states, and its weight in the filled states and at the Fermi level depends much on the projection.", "These states are calculated without spin–orbit coupling, which would split Au 5d and In 5p."], "values": {"filled_shells": {"La 5d": {"electrons_per_atom": 2.2, "centre_eV": -2.61, "lower_mark_eV": -6.4, "upper_mark_eV": -0.3}, "La 4f": {"electrons_per_atom": 0.2, "centre_eV": -1.83, "lower_mark_eV": -5.3, "upper_mark_eV": -0.2}, "Au 5d": {"electrons_per_atom": 9.5, "centre_eV": -5.02, "lower_mark_eV": -6.0, "upper_mark_eV": -3.9}, "In 5s": {"electrons_per_atom": 1.2, "centre_eV": -5.53, "lower_mark_eV": -8.4, "upper_mark_eV": -1.6}, "In 5p": {"electrons_per_atom": 2.1, "centre_eV": -3.11, "lower_mark_eV": -7.1, "upper_mark_eV": -0.5}}, "states_at_the_fermi_level_per_eV_per_atom": 0.31, "mean_states_per_eV_per_atom_in_ranges_from_the_fermi_level": {"−1.5 to 0 eV": 0.47, "−0.3 to 0 eV": 0.38, "0 to 0.3 eV": 0.28, "0 to 1.5 eV": 0.51}, "shares_at_the_fermi_level_percent": {"In 5p": 42, "La 5d": 31, "In 5s": 7, "Au 5d": 6, "La 4f": 4, "the rest": 11}, "states_at_the_fermi_level_per_eV_per_atom_of_its_element": {"La 5d": 0.57, "La 4f": 0.075, "Au 5d": 0.051, "In 5s": 0.041, "In 5p": 0.26}}, "structure": {"cell": {"a": 17.308, "b": 4.516, "c": 8.645, "beta": 120.75}, "sites": [["La", "4i", 0.1304, 0, 0.1502], ["Au", "4i", 0.2064, 0, 0.7097], ["Au", "4i", 0.4952, 0, 0.1542], ["In", "4i", 0.0191, 0, 0.6754], ["In", "4i", 0.3243, 0, 0.1154], ["In", "4i", 0.3422, 0, 0.5189]], "relaxed_in": "r²SCAN", "starting_structure": "a calculated one from the Alexandria database"}, "ground_state": {"method": "r²SCAN", "program": "our DFT code", "energy_above_hull_meV_per_atom": 31, "magnetic_order": "none"}, "notes_on_the_results": {"notes": ["Within 1.5 eV of the Fermi level the density of states, per eV and atom and averaged over about 0.1 eV, is highest (0.94) at +1.45 eV. Within 1.5 eV of the Fermi level it is lowest (0.28) at +0.15 eV."]}, "run_times": {"this_property": ["Our DFT code, r²SCAN single point with density of states (12 atoms, 320 k-points, 2,025-point k-mesh for the density of states): 1.7 min on 16 vCPUs (AMD EPYC)."]}}